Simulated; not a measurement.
{"formula": "K2SiP2", "space_group": "Ibam", "property": "large polarons", "method": {"name": "r²SCAN+rVV10, by Fröhlich's model and Feynman's solution of it, from the band masses, the Born charges and the vibrations at Γ, with the response to a field in r²SCAN", "program": "dft", "known_error": "In our tests on six simple semiconductors and halides, the electrons' coupling lay within 20% of the value that follows from measurements in five (listed by Devreese, arXiv:cond-mat/0004497) and was half of it in CuCl (whose measured phonon we took from memory), and holes, edges of d or f bands and compounds of Pb, Bi or Po weren't tested."}, "notes": ["Masses are in electron masses, at the polar phonons' energy from each band edge, and α is the Fröhlich coupling. The model leaves out short-range forces, which can trap a carrier whatever its α.", "Here k is in the reciprocal vectors of the cell that is given.", "The remaining notes are on the crystal's structure and ground state.", "The gap in r²SCAN+rVV10 is typically 20 to 30% too narrow, by our tests."], "caution": "Some of these results are doubtful; see the notes after them.", "values": {"electron_frohlich_coupling": 1.66, "electron_polaron_binding_meV": 50, "electron_polaron_mass_m_e": 1.0, "hole_frohlich_coupling": 2.19, "hole_polaron_binding_meV": 64, "hole_polaron_mass_m_e": 1.7, "mean_longitudinal_polar_phonon_meV": 30}, "structure": {"cell": {"a": 6.805, "b": 12.898, "c": 6.071}, "sites": [["K", "8j", 0.1603, 0.3536, 0], ["Si", "4a", 0, 0, 0.25], ["P", "8j", 0.1666, 0.0968, 0]], "relaxed_in": "r²SCAN+rVV10", "starting_structure": "a calculated one from the Materials Project"}, "ground_state": {"method": "r²SCAN+rVV10", "program": "dft", "energy_above_hull_meV_per_atom": 0, "magnetic_order": "none"}, "notes_on_the_results": {"notes": ["ε∞ is 5.03 and ε₀ is 8.76, and 1/ε∞ − 1/ε₀, as a mean over directions, is 0.0837. The longitudinal polar modes that screen most lie between 15 and 61 meV. One mean stands for them only roughly.", "Electrons, at a point near k = (0, 0, 0.59): the conductivity mass is 0.74, and α uses ⟨√m⟩² = 0.79. Summed over the polar modes, α is 1.66, and with a mean phonon of 29 meV the length √(ħ/2mω) is 12.9 Å. The polaron is bound by 49.6 meV, and its mass is 1.0. By direction and band, the masses run from about 0.49 to 1.5 or more, so one mass stands for them only roughly.", "Holes, at the zone-boundary point k = (0, 1, 0): the conductivity mass is 0.94, and α uses ⟨√m⟩² = 1.3. Summed over the polar modes, α is 2.19, and with a mean phonon of 28 meV the length √(ħ/2mω) is 10.2 Å. The polaron is bound by 64.2 meV, and its mass is 1.7. With the band's anisotropy, the coupling is taken to add to the polaron's mass as α = 2.88 would in a round band. By direction and band, the masses run from about 0.41 to 6.2 or more, so one mass stands for them only roughly.", "With so narrow a calculated gap, ε∞ and a light band's mass can be far off, and the polarons' values with them."]}, "run_times": {"this_property": ["r²SCAN+rVV10 finite-difference Γ-point phonons with their ground state (10 atoms, 72 k-points): 29 s on 16 vCPUs (AMD EPYC).", "r²SCAN DFPT permittivity and Born charges with their ground state (10 atoms, 72 k-points, further k-points of its own for the field's response): 10 s on 16 vCPUs (AMD EPYC).", "r²SCAN+rVV10 single point with band energies, 2 runs (10 atoms, 32 k-points): 6 s (bands at 56 k-points) and 9 s (bands at 106 k-points) on 16 vCPUs (AMD EPYC).", "r²SCAN+rVV10 single point with band energies (10 atoms, 32 k-points, bands at 1 k-point): 5 s on 4 vCPUs (AMD EPYC).", "Together these used 15 vCPU-minutes."]}}